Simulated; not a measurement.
{"formula": "SrBi6O4(PO4)4", "space_group": "P-1", "property": "point defect", "of": {"defect": "F on O's site", "site": ["O", "2i", 0.3226, 0.9057, 0.9011]}, "method": {"name": "r²SCAN supercell at one k-point, searched from several starting structures in PBEsol, corrected for its size, and set against HSE06's band edges", "program": "VASP 6.6.1, with our DFT code for the band edges and the permittivity, and pydefect 0.10.1 for the correction", "known_error": "Twenty donors' levels were 0.15 eV from measured ones on average, but the seven deeper than 0.1 eV were 0.4 off and the worst 1.4; formation energies were 0.5 eV off for Schottky and Frenkel pairs, nearly all in halides, and a like calculation of neutral oxygen vacancies was 0.8 eV off."}, "notes": ["Only the nearest neighbours are listed, so longer bonds may be left out. In such a compound of Bi, HSE06's gap may be too wide as well as too narrow, and the levels' depths err with it. The edges' error also passes into the formation energies of charged states, and of those with a shallow or localised carrier.", "The remaining notes are on the crystal's structure and ground state.", "With spin–orbit coupling a gap in r²SCAN is usually too narrow, so it needn't be nearer the real one than the gap without."], "structure": {"cell": {"a": 6.979, "b": 7.625, "c": 9.215, "alpha": 107.25, "beta": 93.22, "gamma": 112.18}, "sites": [["Sr", "1a", 0, 0, 0], ["Bi", "2i", 0.1941, 0.6954, 0.6731], ["Bi", "2i", 0.3322, 0.1262, 0.5102], ["Bi", "2i", 0.4352, 0.7892, 0.0837], ["P", "2i", 0.0475, 0.2684, 0.7581], ["P", "2i", 0.3456, 0.3982, 0.2576], ["O", "2i", 0.0477, 0.7891, 0.4142], ["O", "2i", 0.1228, 0.8269, 0.1556], ["O", "2i", 0.1288, 0.261, 0.2782], ["O", "2i", 0.1493, 0.5005, 0.8333], ["O", "2i", 0.2123, 0.1779, 0.76], ["O", "2i", 0.3226, 0.9057, 0.9011], ["O", "2i", 0.353, 0.3261, 0.0844], ["O", "2i", 0.3737, 0.6196, 0.314], ["O", "2i", 0.4449, 0.9702, 0.6343], ["O", "2i", 0.4805, 0.6218, 0.6457]], "relaxed_in": "r²SCAN", "starting_structure": "a measured one from the Crystallography Open Database"}, "values": {"host_band_gap_eV": 4.93, "stable_charges": [1, -1], "further_charges_may_be_stable": true, "transition_levels": [{"charges": "+1/-1", "above_valence_band_eV": 3.79, "below_conduction_band_eV": 1.15}], "formation_energy_with_fermi_level_at_valence_band_top_eV": {"+1": -2.42, "0": 1.4, "-1": 5.15}, "formation_energy_with_fermi_level_in_mid_gap_eV": 0.05, "growth_for_these_energies": {"favours_the_defect": "most", "chemical_potentials_from_elements_at_0_K_eV": {"F": -3.53, "O": -2.35}, "in_equilibrium_with": ["elemental Bi", "solid BiPO₄ from the Materials Project", "solid SrF₂ from the Materials Project", "solid Sr₄Bi₃F₁₇ (structure by analogy)"]}, "capture_of_a_carrier": {"charge_before": -1, "captures": "hole", "zero_phonon_line_eV": 3.75, "relaxation_energy_eV": 1.07, "mean_phonon_energy_meV": 46, "huang_rhys_factor": 23.0, "classical_barrier_to_nonradiative_capture_eV": 1.69, "emission_peak_if_radiative_eV": 2.69, "emission_width_at_300_K_eV": 0.62}}, "ground_state": {"method": "r²SCAN", "program": "our DFT code", "energy_above_hull_meV_per_atom": 0, "magnetic_order": "none"}, "notes_on_the_results": {"notes": ["Charges from +1 to −1 were calculated, in a supercell of 93 atoms whose images lie 10.1 Å apart. There, at one mean-value k-point, away from Γ, VASP relaxed 13 defect structures with PBEsol, and then, with r²SCAN, the best at each charge that the defect held. A relaxation stops, often at its first step in the second functional, once it is predicted to gain under 4 meV more in the first or 8 meV in the second, and that gain is counted. One that runs out of steps may have up to 50 meV left. The size correction (after Kumagai and Oba) uses a static permittivity of 17 to 58 by axis. Of three sites it is on the one that is lowest at a charge of +1, by 0.65 and 0.72 eV in PBEsol. Its other charges were started only there, and on another site its levels may differ. Of the ten sites that O has, only three were calculated.", "Aligned by the mean electrostatic potential, HSE06's valence-band top lies 0.61 eV below r²SCAN's, and its conduction-band bottom 0.21 eV above r²SCAN's, whose gap is 4.11 eV with the supercell's settings. These values leave out spin–orbit coupling, which narrows the ground state's gap by 0.55 eV. Unless it is said below, a deep level stays put while those edges move, so its depth changes by that edge's shift.", "The level (+1/−1) takes more than one electron at once, but there the charge 0 lies 0.03 eV higher, so near that a negative U isn't shown.", "At a charge of +1, it has 2 Bi at 2.21 to 2.46 Å, 1 Sr at 2.64 Å and 3 O at 2.65 to 2.68 Å, where O had 3 Bi at 2.12 to 2.35 Å, 3 O at 2.60 to 2.77 Å and 1 Sr at 2.74 Å (of which 1 Bi is now 2.77 Å away). At a charge of −1, it has 3 Bi at 2.32 to 2.71 Å, 1 Sr at 2.43 Å and 3 O at 2.51 to 2.81 Å, where O had 3 Bi at 2.12 to 2.35 Å, 1 O at 2.60 Å and 1 Sr at 2.74 Å, and lies 0.4 Å off the site.", "At a charge of −1 the defect can capture a hole from the valence-band top, which frees 3.75 eV. The atoms then move, by 5.4 amu^½ Å in mass-weighted distance, and give 1.07 eV to phonons, so the emission peaks at 2.69 eV. Of that relaxation, 0.36 eV is the correction for the cell's size, mostly for the ions' polarisation beyond it. The motion and its forces are only those within the cell. By the forces that set off that motion, the phonons' mean energy is 46 meV, and so the Huang–Rhys factor is 23. That makes the band 0.53 eV wide at half its height in the cold, and 0.62 eV at 300 K. The two states' parabolas cross 1.7 eV up, which is the classical barrier to capture without light. Any error in HSE06's gap passes into these energies. This capture is at the level (0/−1), 3.75 eV above the valence-band top and 1.18 eV below the conduction-band bottom. That isn't among the levels above, since the state at a charge of 0 misses being stable by 0.03 eV where it comes nearest. In that state, with one unpaired electron and 53% of the atoms' spin on one Bi, it has 3 Bi at 2.33 to 2.59 Å, 1 Sr at 2.52 Å and 2 O at 2.53 to 2.73 Å, where O had 3 Bi at 2.12 to 2.35 Å, 2 O at 2.60 to 2.89 Å and 1 Sr at 2.74 Å, and lies 0.3 Å off the site. Stiff modes rule the phonons' mean energy, so the Huang–Rhys factor is a lower bound. The hole is taken from its band's edge, though by this method it first traps itself in this crystal, by 0.52 eV, which would lower the zero-phonon line by as much. In our tests in GaN, this method's emission peaks were 0.15 to 0.9 eV too low.", "F₂ and O₂ are taken as no richer than at 1000 K and 1 bar, and all else is at 0 K. With the Fermi level less than 2.42 eV above the valence-band top its energy is below zero, so it would form until it had pushed the Fermi level back.", "The remaining notes are on the crystal's structure and ground state.", "Without spin–orbit coupling, a wide gap in r²SCAN of an oxide of Bi is typically within about 10% of the measured edge of absorption."]}, "run_times": {"this_property": ["Our DFT code, r²SCAN single point (31 atoms, 24 k-points): 7 s on 16 vCPUs (AMD EPYC).", "Our DFT code, HSE06 single point with band energies (31 atoms, 18 k-points, bands at 4 k-points): 3.6 min on 16 vCPUs (AMD EPYC).", "Our DFT code, r²SCAN single point with band energies (31 atoms, 60 k-points, bands at 4 k-points): 19 s on 16 vCPUs (AMD EPYC).", "Our DFT code, r²SCAN DFPT Γ-point phonons, permittivity and Born charges with their ground state (31 atoms, 24 k-points, further k-points of its own for the field's response): 2.0 min on 16 vCPUs (AMD EPYC).", "pydefect, finite-size charge corrections, 13 runs: 2 to 3 s each on 4 vCPUs (AMD EPYC), summing to 29 s.", "Its runs, timed or not, include those on the perfect crystal, and any on an element, but not those behind its hull of competing phases."]}}